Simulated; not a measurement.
{"formula": "Co(SO4)F", "space_group": "P-1", "property": "quasiparticle band gap", "method": {"name": "G₀W₀ from r²SCAN, without phonons or spin–orbit coupling, but for the values that name the coupling", "program": "VASP 6.6.1", "known_error": "In our tests on 16 magnetic insulators of 3d metals, G₀W₀ from r²SCAN missed the measured gap, mostly an optical one, by 0.35 eV on average and by 1.1 at worst, and was usually too narrow."}, "notes": ["The d orbitals of Co are filled as in the ground state, but neither r²SCAN nor G₀W₀ has a U.", "Whether the gap is direct is judged in the zone of the magnetic cell, which is twice as large as the crystal's primitive cell and folds its bands.", "VASP gives the quasiparticle levels, in the ground state's magnetic order, and our own scripts extrapolate them in k-points and basis and interpolate them between k-points.", "The remaining notes are on the crystal's structure and ground state.", "r²SCAN+U can choose the wrong magnetic order, or give one to a crystal that really has none."], "caution": "Some of these results are doubtful; see the notes after them.", "values": {"band_gap_eV": 1.92, "gap_type": "indirect, but nearly direct", "least_direct_gap_eV": 1.93, "numerical_error_eV": 0.17, "band_gap_with_spin_orbit_eV": 1.92, "band_gap_in_r²SCAN_eV": 0.87, "quasiparticle_weight_at_valence_top": 0.59, "quasiparticle_weight_at_conduction_bottom": 0.55}, "structure": {"cell": {"a": 5.144, "b": 5.161, "c": 7.474, "alpha": 66.29, "beta": 67.67, "gamma": 81.61}, "sites": [["Co", "1a", 0, 0, 0], ["Co", "1g", 0, 0.5, 0.5], ["S", "2i", 0.3328, 0.0806, 0.2503], ["O", "2i", 0.2647, 0.2184, 0.4002], ["O", "2i", 0.1299, 0.1756, 0.1382], ["O", "2i", 0.3814, 0.8361, 0.9018], ["O", "2i", 0.3176, 0.7691, 0.3615], ["F", "2i", 0.0823, 0.3375, 0.749]], "relaxed_in": "r²SCAN+U (U = 2.3 eV on Co)", "starting_structure": "a calculated one from the Open Quantum Materials Database"}, "ground_state": {"method": "r²SCAN+U", "program": "our DFT code", "energy_above_hull_meV_per_atom": 32, "band_gap_eV": 1.3, "magnetic_order": "antiferromagnetic", "kind_of_order_is_decided_in_this_method": false}, "notes_on_the_results": {"notes": ["Other k-points, in another valley or along a flat band, lie so near an edge in energy that whether the gap is direct is too close to tell.", "By their charge within the atoms' spheres, at the nearest k-points that were calculated, the states at the top are 58% Co d and 26% O p, and those at the bottom 80% Co d. In these runs r²SCAN's own gap is 0.87 eV, and these two states lie 0.91 eV apart in it. The electrons' permittivity ε∞, in the RPA on r²SCAN's orbitals, is 4.8 on the finest mesh. The quasiparticles' weights Z are 0.59 at the top and 0.55 at the bottom.", "Convergence: meshes of 4 and 8 k-points, with the screening and the empty bands cut off at 100 eV, put the two edge states 2.13 eV apart. Extrapolating the mesh changes that by 0.00 eV, and extrapolating the basis by −0.21 eV. These steps are numerical, and only their sum is G₀W₀'s gap. The basis's effect was found by G₀W₀ from r²SCAN+U on a coarse mesh, in the chemical cell with parallel spins, with cutoffs of up to 340 eV, and carried to these states by a fit on their orbitals. The gap's numerical error is about ±0.17 eV, mostly from the basis.", "With spin–orbit coupling and the spins along c, the gap is 1.92 eV. The shifts are those of like states in self-consistent r²SCAN+U, at the edges' k-points and others near them in energy. That run has a U of 4 eV, starts from the collinear filling of the d orbitals, and tries no other.", "With a weight Z as low as 0.55 the one-step correction is unreliable, which the numerical error doesn't cover.", "The remaining notes are on the crystal's structure and ground state.", "The crystal's relaxation moved far from the starting structure.", "The crystal's structure is within 0.1 Å of space group C2/c."]}, "run_times": {"this_property": ["Our DFT code, r²SCAN+U single point with band energies (28 atoms, 120 k-points, bands at 1 k-point, spin-polarised): 14 s on 16 vCPUs (AMD EPYC)."]}}